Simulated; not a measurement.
{"formula": "V4O5(PO4)2", "space_group": "P1", "property": "Bader charges", "method": {"name": "r²SCAN+U (U = 1 eV on V), with Bader's analysis of the density", "program": "our DFT code", "known_error": "In our tests on over 100 crystals, our DFT code's and VASP's mean charges of an element differed by 0.01 e in the median, and by about 0.3 e at most, in perchlorates, where our DFT code's match a calculation with all the electrons."}, "notes": ["Sites are numbered by element in the order of the structure's list, and are given only where an element's atoms differ by 0.05 e or more.", "A Bader charge is not an oxidation state: in a salt it's usually smaller, and in an alloy it also counts how the atoms share the space.", "Our own script averages the atoms' charges, and gives any maximum of the density on a bond between two like atoms of a non-metal or metalloid to those atoms.", "The remaining notes are on the crystal's structure and ground state.", "r²SCAN+U can choose the wrong magnetic order, or give one to a crystal that really has none.", "A U can give moments to a compound with one d electron that really has none, as it does the metal SrVO₃, and VO₂, whose ions really pair."], "values": {"mean_charges_e": {"V": 2.22, "P": 3.89, "O": -1.28}, "charges_of_unlike_sites_e": {"O1": -1.48, "O2": -0.91, "O3": -0.91, "O4": -1.16, "O5": -1.48, "O6": -1.45, "O7": -0.95, "O8": -1.48, "O9": -1.45, "O10": -1.48, "O11": -1.48, "O12": -0.95, "O13": -1.49}, "mean_basin_volumes_Å3": {"V": 7.2, "P": 2.8, "O": 12.8}}, "structure": {"cell": {"a": 4.87, "b": 4.922, "c": 8.651, "alpha": 88.83, "beta": 79.67, "gamma": 80.52}, "sites": [["V", "1a", 0, 0, 0], ["V", "1a", 0.144, 0.2917, 0.3558], ["V", "1a", 0.3114, 0.4901, 0.7431], ["V", "1a", 0.4833, 0.7254, 0.4149], ["P", "1a", 0.5522, 0.5477, 0.0596], ["P", "1a", 0.8153, 0.9683, 0.6439], ["O", "1a", 0.0292, 0.9773, 0.4882], ["O", "1a", 0.0951, 0.1031, 0.158], ["O", "1a", 0.1599, 0.256, 0.846], ["O", "1a", 0.2733, 0.4635, 0.5264], ["O", "1a", 0.3633, 0.6866, 0.9426], ["O", "1a", 0.3632, 0.5603, 0.2286], ["O", "1a", 0.5022, 0.0337, 0.3329], ["O", "1a", 0.5772, 0.8039, 0.6212], ["O", "1a", 0.6454, 0.2462, 0.0142], ["O", "1a", 0.6863, 0.26, 0.696], ["O", "1a", 0.7937, 0.7004, 0.0683], ["O", "1a", 0.8259, 0.4939, 0.3701], ["O", "1a", 0.9795, 0.8167, 0.7673]], "relaxed_in": "r²SCAN+U (U = 1 eV on V)", "starting_structure": "a calculated one from the Materials Project"}, "ground_state": {"method": "r²SCAN+U", "program": "our DFT code", "energy_above_hull_meV_per_atom": 0, "magnetic_order": "ferromagnetic"}, "notes_on_the_results": {"notes": ["The remaining notes are on the crystal's structure and ground state.", "The gap depends on the magnetic order: on the k-points of the final runs in r²SCAN+U, an order with opposed spins at +2.3 meV per V has a gap about 0.3 eV wider than the given order's."]}, "run_times": {"this_property": ["Our DFT code, r²SCAN+U single point with Bader charges (19 atoms, 256 k-points, spin-polarised): 95 s on 16 vCPUs (AMD EPYC)."]}}